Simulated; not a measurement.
{"property": "core-level binding energies and their shifts (XPS)", "surface": "bare Ru(0001)", "species": "What this step leaves on the surface.", "notation": "A star marks what is bound to the surface. Me is methyl.", "molecules": ["AlMe₃, trimethylaluminium (TMA)"], "structure_from": "r²SCAN+rVV10 in our DFT code relaxed it, after a search with a learned potential. Nothing here shows that the step occurs, and the product may have lower forms.", "series": ["Core levels after a step on several surfaces: first AlMe₃ monomer dissociates at its bond to Me; and in this step the fragment gives Me to the face, changing the surface", "Core levels after a step on bare Ru(0001): AlMe₃ monomer loses one Me after another, the first as it arrives from the gas, changing the number of ligands already lost"], "slab": "The slab was cut from the bulk crystal, with 4 atomic layers. The lowest 2 are held at the bulk's places. Here its cell has 64 Ru, Al, 3 C and 9 H in all, on 1.01 nm², which makes 0.99 of the added species per nm².", "definition": "A binding energy is the energy that takes one electron out of that atom's core shell, with the other electrons relaxed and the nuclei held, as in the main line of an X-ray photoelectron spectrum (XPS). It counts from the Fermi level. For a shift from a gas, the clean face's work function is added. A shift is this line less the other, so that a positive one is a higher binding energy. Its initial-state part is the change in the depth of the shell's Kohn–Sham level without a hole, and its final-state part is the rest, which is negative where the hole is better screened. Satellites, multiplets and vibrations are left out.", "method": "Plane-wave PAW DFT in VASP 6.6.1, in r²SCAN, RPBE and PBEsol, all on that one structure, with a cutoff of 450 eV, real-space projectors, Gaussian smearing of 0.15 eV, a shifted 3×3 mesh, and the Coulomb kernel cut off across the vacuum. The PAW files are Ru, Al_GW, C and H. Each energy is the difference of two self-consistent total energies, with and without the hole (ΔSCF). The hole is spherical and has no spin, and the rest of the core is frozen. The runs have no spin. The electron goes to the Fermi level. Our own classical correction, for a charge and its mirror image with the calculated dipole, takes out the repulsion of the hole's periodic images. Charges are Bader's, from critic2, and count the hole's own. They're only a rough guide to a shift, since a hole makes its atom's basin swell, and the border between two atoms of one element moves easily. So a species' gain of Bader electrons overstates what the hole draws from the slab, most of all where its atom is bonded to the surface. A bond here is a distance within about 0.4 Å of the sum of two covalent radii. For H that is 0.3 Å, so a line's fragment may be named without an H that bridges to the surface.", "scale": "The calculation gives only differences, so each functional is made to match one measured line of each element, which no shift depends on: Al 2p3/2 at 72.7 eV from the Fermi level in aluminium (as given by Preobrajenski et al., 2021); C 1s at 290.84 eV in CH4 gas (as given by Wang and Chong, 2025); Ru 3d5/2 at 280 eV from the Fermi level in ruthenium (as given by the X-Ray Data Booklet).", "known_errors": "Our lab check was on faces of metals, clean and with atoms or small molecules. r²SCAN missed 19 measured shifts of the substrate's own top atoms by 0.07 eV on average, or 20% of their mean size (RPBE by 0.06 eV and PBEsol by 0.06 eV), and by 0.1 at most, and had the right sign in 15 of the 15 of 0.2 eV or more. It missed 34 binding energies by 0.20 eV on average, or 0.05% (RPBE by 0.26 eV and PBEsol by 0.27 eV), and by 0.7 at most. In a change of those from one species or surface to another it missed by 0.29 eV, or 23% of the changes' mean size. That met our own marks. It had no case like this one, with such a species on this sort of substrate, so these values' errors may be larger. The scale of Al is set in a metallic crystal, and carries over to other materials less well. On such scales r²SCAN's binding energies of gases were off from measurements by -0.1 to +0.1 eV for Sn, -1.2 to -0.3 eV for Ti, -1.1 to -0.3 eV for Cr, +0.3 to +0.4 eV for Fe and +0.2 to +0.9 eV for Co (at most 0.3%), and no other element was tested. A distance between such a line and another element's has that error too, and shifts between like compounds should be surer. On the molecules by which we chose the PAW files, r²SCAN's shifts differed on average from those of all-electron PySCF, whose whole core relaxes, by 0.15 eV for Al (6%; 6 molecules; 0.09 eV in the final-state part alone), 0.05 eV for C (1%; 10 molecules; 0.03 eV in the final-state part alone) and 0.34 eV for Ru (5%; 3 molecules; 0.07 eV in the final-state part alone). In tests on Al, Cu or Ru, a line moved by 0.02 eV on average and 0.07 at most with the holes twice as far apart, at the same coverage (6 holes, in PBEsol); by 0.01 eV on average and 0.02 at most with a finer k-mesh (6 holes, in PBEsol); by 0.04 eV on average and 0.14 at most with a cutoff of 600 eV and exact projectors (6 holes, in r²SCAN). At the top of a tall species the holes' distance moved one by 0.11 eV. No thicker slab of a metal was tested. No shift of a surface species from a free molecule was checked against measurements, and such a one also has the error of the face's vacuum level. The lines are for this coverage, and include the field of the species in the other cells. In three PBEsol tests outside metals, a quarter of the coverage moved a line by 0.14 to 0.37 eV, or 14 to 27% of the species' change to the vacuum level. A line also depends on its structure: bonds 0.02 Å shorter moved one molecule's Hf 4f by 0.22 eV.", "doubts_on_the_structure": ["Each line's atom is described by its bonds in the structure that was used."], "substrate": {"about": "Its own lines are of a hole in a supercell of 96 atoms of the bulk crystal, at the slab's calculated lattice. The scales' crystals have lattices of their own, so even a pure metal's line can differ a little from the one that sets its scale.", "binding_energy_eV": {"Ru 3d5/2": {"r²SCAN": 279.99, "RPBE": 280.0, "PBEsol": 279.99}}, "clean_face's_work_function_eV": {"r²SCAN": 5.05, "RPBE": 4.87, "PBEsol": 5.17}, "work_function_with_the_species_in_r²SCAN_eV": 3.93}, "lines": [{"line": "Al 2p3/2", "atom": "Al1", "which_is": "Al, bonded to 3 Ru of the surface", "atoms_like_it_with_itself": 1, "bond_lengths_ang": {"surface Ru": [2.44, 2.47, 2.47]}, "height_over_the_clean_face's_outermost_heavy_atom_ang": 1.9, "binding_energy_eV": {"r²SCAN": 71.93, "RPBE": 72.03, "PBEsol": 72.14}, "shifts": [{"from": "free AlMe3's Al bonded to 3 C", "eV": {"r²SCAN": -2.36, "RPBE": -2.38, "PBEsol": -2.0}, "initial-state_part_in_r²SCAN_eV": 1.74, "final-state_part_in_r²SCAN_eV": -4.1}], "in_r²SCAN": {"bader_charge_without_and_with_the_hole_e": [1.01, 0.24], "species'_gain_of_bader_electrons_with_the_hole": 1.74, "correction_for_the_hole's_images_already_included_eV": 0.0}}, {"line": "C 1s", "atom": "C2", "which_is": "C in CH3, bonded to 3 H, and to 3 Ru of the surface", "atoms_like_it_with_itself": 3, "bond_lengths_ang": {"H": [1.11, 1.12, 1.12], "surface Ru": [2.29, 2.29, 2.3]}, "height_over_the_clean_face's_outermost_heavy_atom_ang": 1.7, "binding_energy_eV": {"r²SCAN": 284.22, "RPBE": 284.29, "PBEsol": 284.35}, "shifts": [{"from": "free AlMe3's C bonded to 3 H and Al", "eV": {"r²SCAN": -0.18, "RPBE": -0.28, "PBEsol": -0.02}, "initial-state_part_in_r²SCAN_eV": 3.09, "final-state_part_in_r²SCAN_eV": -3.27}], "in_r²SCAN": {"bader_charge_without_and_with_the_hole_e": [-0.41, -1.19], "species'_gain_of_bader_electrons_with_the_hole": 0.72, "range_of_the_like_atoms'_initial-state_shifts_from_this_one_eV": [-0.04, 0.03], "correction_for_the_hole's_images_already_included_eV": -0.01}}, {"line": "Ru 3d5/2", "atom": "Ru3", "which_is": "surface Ru bonded to 9 Ru, and to Al of the species", "atoms_like_it_with_itself": 3, "bond_lengths_ang": {"Ru": "2.57 to 2.85", "species Al": [2.44]}, "height_over_the_clean_face's_outermost_heavy_atom_ang": 0.0, "binding_energy_eV": {"r²SCAN": 279.62, "RPBE": 279.62, "PBEsol": 279.62}, "shifts": [{"from": "the substrate's own line", "eV": {"r²SCAN": -0.38, "RPBE": -0.38, "PBEsol": -0.37}, "initial-state_part_in_r²SCAN_eV": -0.37, "final-state_part_in_r²SCAN_eV": -0.01}], "in_r²SCAN": {"bader_charge_without_and_with_the_hole_e": [-0.44, -0.66], "range_of_the_like_atoms'_initial-state_shifts_from_this_one_eV": [-0.05, 0.02], "correction_for_the_hole's_images_already_included_eV": 0.0}}, {"line": "Ru 3d5/2", "atom": "Ru4", "which_is": "surface Ru bonded to 9 Ru, and to C of the species", "atoms_like_it_with_itself": 9, "bond_lengths_ang": {"Ru": "2.58 to 2.75", "species C": [2.29]}, "height_over_the_clean_face's_outermost_heavy_atom_ang": 0.0, "binding_energy_eV": {"r²SCAN": 279.8, "RPBE": 279.8, "PBEsol": 279.82}, "shifts": [{"from": "the substrate's own line", "eV": {"r²SCAN": -0.2, "RPBE": -0.19, "PBEsol": -0.17}, "initial-state_part_in_r²SCAN_eV": -0.15, "final-state_part_in_r²SCAN_eV": -0.05}], "in_r²SCAN": {"bader_charge_without_and_with_the_hole_e": [0.07, -0.22], "range_of_the_like_atoms'_initial-state_shifts_from_this_one_eV": [-0.1, 0.02], "correction_for_the_hole's_images_already_included_eV": 0.0}}], "agreement_of_the_functionals": {"shifts_whose_sign_they_agree_on": 3, "shifts_whose_sign_they_disagree_on": 0, "other_shifts_within_0.1_eV_of_zero_in_one_or_more": 1, "their_mean_span": "0.17 eV, or 22% of the shifts' mean size"}, "clean_face's_top_atoms'_binding_energies_in_r²SCAN_eV": ["Ru bonded to 9 Ru, 0.0 Å deep: 279.65", "Ru bonded to 12 Ru, 2.0 Å deep: 280.16"], "structure": {"about": "In Å, with z along the outward normal. The atoms with lines are numbered, and the rest of the species and the slab's nearest atoms follow.", "cell_ang": [[10.788, 0.0, 0.0], [-5.394, 9.343, 0.0], [0.0, 0.0, 19.0]], "atoms": ["Al1 0.00 0.00 0.00", "C2 -6.79 -3.87 -0.13", "Ru3 1.38 -0.81 -1.85", "Ru4 -6.79 -5.41 -1.83", "C -2.77 -4.66 -0.13", "H -3.66 -5.19 0.29", "H -2.78 -3.63 0.29", "H -1.88 -5.17 0.31", "C -4.12 0.80 -0.12", "H -3.23 1.32 0.30", "H -4.10 -0.23 0.30", "H -5.02 1.29 0.31", "H -5.89 -3.35 0.27", "H -7.67 -3.37 0.33", "H -6.76 -4.91 0.29", "Ru -4.07 -5.45 -1.82", "Ru -5.49 -3.10 -1.85", "Ru -2.74 -3.11 -1.82", "Ru -4.09 -0.72 -1.83", "Ru -1.41 -5.41 -1.82", "Ru -2.79 1.56 -1.84", "Ru -5.43 1.55 -1.83", "Ru -8.13 -3.11 -1.83", "Ru -0.06 1.66 -1.83", "Ru -1.45 -0.81 -1.83", "Ru 1.28 -2.32 -3.93", "Ru 2.65 0.02 -3.92", "Ru 3.95 -0.74 -1.86", "Ru -8.15 -4.66 -3.90", "Ru -5.45 -4.66 -3.90", "Ru -0.06 0.02 -3.88", "Ru -6.80 -7.00 -3.92", "Ru 2.64 1.54 -1.86", "Ru -0.04 -3.10 -1.87", "Ru -9.52 -5.41 -1.86"]}, "run_times": ["the ground state of a slab in VASP, in PBEsol and then RPBE and then r²SCAN (77 atoms): 1,383 s on 16 vCPUs (AMD EPYC).", "a core hole of a slab in VASP, in PBEsol and then RPBE and then r²SCAN, 4 runs (77 atoms): 971 to 1,390 s each on 16 vCPUs (AMD EPYC, Intel Xeon)."]}